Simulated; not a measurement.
{"formula": "NbCoB2", "space_group": "Pnma", "property": "shifts of the vibrations at Γ with pressure", "method": {"name": "harmonic modes at Γ, from force constants by displacements in r²SCAN, in cells with 2% less and more volume, with the shape and atoms relaxed, in the same magnetic order", "program": "The DFT code, with our own scripts for the modes and their slopes", "known_error": "In our only test on a metal, Sb, the slope was nearly twice the measured one, while in 14 insulators without moments, half of 62 measured slopes, all under 10 cm⁻¹ per GPa, were met within 0.4."}, "notes": ["A Grüneisen parameter is −d ln ν/d ln V, and a slope is that times the frequency over the bulk modulus, both at zero pressure and 0 K.", "In our tests, two codes' Grüneisen parameters differed by up to 0.15 for lines above 170 cm⁻¹, and mostly by up to 0.4 for those from 90 to 150, and none under 90 was compared. For a line near 90 cm⁻¹ that pressure softens fast, they were −5.9 and −4.4.", "In our tests on 20 non-magnetic metals in r²SCAN, 1.5 times the k-points along each axis changed the highest line's Grüneisen parameter by 3% or less in 18, and by 10 and 14% in the other two.", "The k-points can move a metal's low modes far: in our tests a denser mesh raised one by half in one metal, and made a large imaginary one real in another.", "The remaining notes are on the crystal's structure and ground state.", "A real form can lie above another if it is made at high pressure or temperature. DFT can also misrank two forms, as r²SCAN puts rutile above anatase, and hcp Co above bcc.", "r²SCAN puts the magnetic metals Cr, Fe and Co too low in energy beside many of their compounds, so one that has been made can seem unstable, most of all where that element is among its competing phases.", "r²SCAN can give a metal moments that are too large, or that the real one lacks, and can choose the wrong order."], "caution": "Some of these results are doubtful; see the notes after them.", "structure": {"cell": {"a": 6.061, "b": 3.082, "c": 8.213}, "sites": [["Nb", "4c", 0.1328, 0.25, 0.1323], ["Co", "4c", 0.4956, 0.25, 0.8871], ["B", "4c", 0.168, 0.25, 0.8302], ["B", "4c", 0.2425, 0.25, 0.4226]], "relaxed_in": "r²SCAN", "starting_structure": "a measured one from the Crystallography Open Database"}, "values": {"highest_mode_slope_cm-1_per_GPa": 4.0, "highest_mode_gruneisen_parameter": 1.47, "least_gruneisen_parameter_of_modes_from_50_cm-1": 1.22, "modes": [{"frequency_cm-1": 137, "symmetry": "B1u", "allowed_in": "infrared", "gruneisen_parameter": 1.8, "slope_cm-1_per_GPa": 0.9, "kinetic_energy_and_motion": "Nb 76%, Co 17%"}, {"frequency_cm-1": 146, "symmetry": "Ag", "allowed_in": "Raman", "gruneisen_parameter": 1.7, "slope_cm-1_per_GPa": 0.9, "kinetic_energy_and_motion": "Nb 65%, Co 27%"}, {"frequency_cm-1": 174, "symmetry": "Au", "allowed_in": "neither Raman nor infrared", "gruneisen_parameter": 1.47, "slope_cm-1_per_GPa": 0.9, "kinetic_energy_and_motion": "Nb 78%, Co 18%"}, {"frequency_cm-1": 179, "symmetry": "B3u", "allowed_in": "infrared", "gruneisen_parameter": 2.02, "slope_cm-1_per_GPa": 1.3, "kinetic_energy_and_motion": "Nb 73%, Co 26%"}, {"frequency_cm-1": 180, "symmetry": "B2g", "allowed_in": "Raman", "gruneisen_parameter": 1.52, "slope_cm-1_per_GPa": 1.0, "kinetic_energy_and_motion": "Nb 91%"}, {"frequency_cm-1": 194, "symmetry": "B1g", "allowed_in": "Raman", "gruneisen_parameter": 1.47, "slope_cm-1_per_GPa": 1.0, "kinetic_energy_and_motion": "Nb 88%"}, {"frequency_cm-1": 194, "symmetry": "Au", "allowed_in": "neither Raman nor infrared", "gruneisen_parameter": 1.69, "slope_cm-1_per_GPa": 1.2, "kinetic_energy_and_motion": "Co 80%, Nb 19%"}, {"frequency_cm-1": 196, "symmetry": "Ag", "allowed_in": "Raman", "gruneisen_parameter": 1.29, "slope_cm-1_per_GPa": 0.9, "kinetic_energy_and_motion": "Nb 88%"}, {"frequency_cm-1": 209, "symmetry": "B3g", "allowed_in": "Raman", "gruneisen_parameter": 1.52, "slope_cm-1_per_GPa": 1.1, "kinetic_energy_and_motion": "Nb 95%"}, {"frequency_cm-1": 211, "symmetry": "B2u", "allowed_in": "infrared", "gruneisen_parameter": 1.87, "slope_cm-1_per_GPa": 1.4, "kinetic_energy_and_motion": "Co 63%, Nb 37%"}, {"frequency_cm-1": 226, "symmetry": "B2g", "allowed_in": "Raman", "gruneisen_parameter": 1.82, "slope_cm-1_per_GPa": 1.5, "kinetic_energy_and_motion": "Nb 87%"}, {"frequency_cm-1": 231, "symmetry": "B1u", "allowed_in": "infrared", "gruneisen_parameter": 1.74, "slope_cm-1_per_GPa": 1.5, "kinetic_energy_and_motion": "Co 62%, Nb 35%"}, {"frequency_cm-1": 236, "symmetry": "B3u", "allowed_in": "infrared", "gruneisen_parameter": 1.66, "slope_cm-1_per_GPa": 1.4, "kinetic_energy_and_motion": "Co 70%, Nb 27%"}, {"frequency_cm-1": 253, "symmetry": "Ag", "allowed_in": "Raman", "gruneisen_parameter": 1.76, "slope_cm-1_per_GPa": 1.6, "kinetic_energy_and_motion": "Co 63%, Nb 34%"}, {"frequency_cm-1": 266, "symmetry": "B3g", "allowed_in": "Raman", "gruneisen_parameter": 1.35, "slope_cm-1_per_GPa": 1.3, "kinetic_energy_and_motion": "Co 95%"}, {"frequency_cm-1": 267, "symmetry": "B1g", "allowed_in": "Raman", "gruneisen_parameter": 1.45, "slope_cm-1_per_GPa": 1.4, "kinetic_energy_and_motion": "Co 89%"}, {"frequency_cm-1": 273, "symmetry": "B2g", "allowed_in": "Raman", "gruneisen_parameter": 1.71, "slope_cm-1_per_GPa": 1.7, "kinetic_energy_and_motion": "Co 84%"}, {"frequency_cm-1": 273, "symmetry": "B3u", "allowed_in": "infrared", "gruneisen_parameter": 1.84, "slope_cm-1_per_GPa": 1.8, "kinetic_energy_and_motion": "Co 56%, Nb 41%"}, {"frequency_cm-1": 278, "symmetry": "B1u", "allowed_in": "infrared", "gruneisen_parameter": 1.91, "slope_cm-1_per_GPa": 1.9, "kinetic_energy_and_motion": "Co 72%, Nb 26%"}, {"frequency_cm-1": 302, "symmetry": "Ag", "allowed_in": "Raman", "gruneisen_parameter": 1.51, "slope_cm-1_per_GPa": 1.6, "kinetic_energy_and_motion": "Co 88%"}, {"frequency_cm-1": 309, "symmetry": "B2g", "allowed_in": "Raman", "gruneisen_parameter": 1.53, "slope_cm-1_per_GPa": 1.7, "kinetic_energy_and_motion": "Co 93%"}, {"frequency_cm-1": 418, "symmetry": "Au", "allowed_in": "neither Raman nor infrared", "gruneisen_parameter": 1.56, "slope_cm-1_per_GPa": 2.4, "kinetic_energy_and_motion": "B 96%"}, {"frequency_cm-1": 428, "symmetry": "B1g", "allowed_in": "Raman", "gruneisen_parameter": 1.51, "slope_cm-1_per_GPa": 2.4, "kinetic_energy_and_motion": "B 96%"}, {"frequency_cm-1": 433, "symmetry": "B3g", "allowed_in": "Raman", "gruneisen_parameter": 1.47, "slope_cm-1_per_GPa": 2.3, "kinetic_energy_and_motion": "B 99%"}, {"frequency_cm-1": 443, "symmetry": "B2u", "allowed_in": "infrared", "gruneisen_parameter": 1.52, "slope_cm-1_per_GPa": 2.4, "kinetic_energy_and_motion": "B 87%"}, {"frequency_cm-1": 482, "symmetry": "Ag", "allowed_in": "Raman", "gruneisen_parameter": 1.95, "slope_cm-1_per_GPa": 3.4, "kinetic_energy_and_motion": "B 86%"}, {"frequency_cm-1": 483, "symmetry": "B1u", "allowed_in": "infrared", "gruneisen_parameter": 1.93, "slope_cm-1_per_GPa": 3.4, "kinetic_energy_and_motion": "B 87%"}, {"frequency_cm-1": 497, "symmetry": "B3u", "allowed_in": "infrared", "gruneisen_parameter": 1.64, "slope_cm-1_per_GPa": 3.0, "kinetic_energy_and_motion": "B 97%"}, {"frequency_cm-1": 505, "symmetry": "B2g", "allowed_in": "Raman", "gruneisen_parameter": 1.64, "slope_cm-1_per_GPa": 3.0, "kinetic_energy_and_motion": "B 97%"}, {"frequency_cm-1": 541, "symmetry": "Ag", "allowed_in": "Raman", "gruneisen_parameter": 1.24, "slope_cm-1_per_GPa": 2.4, "kinetic_energy_and_motion": "B 96%"}, {"frequency_cm-1": 543, "symmetry": "B2g", "allowed_in": "Raman", "gruneisen_parameter": 1.36, "slope_cm-1_per_GPa": 2.7, "kinetic_energy_and_motion": "B 99%"}, {"frequency_cm-1": 567, "symmetry": "B2g", "allowed_in": "Raman", "gruneisen_parameter": 1.44, "slope_cm-1_per_GPa": 3.0, "kinetic_energy_and_motion": "B 97%"}, {"frequency_cm-1": 569, "symmetry": "Ag", "allowed_in": "Raman", "gruneisen_parameter": 1.5, "slope_cm-1_per_GPa": 3.1, "kinetic_energy_and_motion": "B 94%"}, {"frequency_cm-1": 571, "symmetry": "B3u", "allowed_in": "infrared", "gruneisen_parameter": 1.56, "slope_cm-1_per_GPa": 3.2, "kinetic_energy_and_motion": "B 90%"}, {"frequency_cm-1": 574, "symmetry": "B1u", "allowed_in": "infrared", "gruneisen_parameter": 1.43, "slope_cm-1_per_GPa": 3.0, "kinetic_energy_and_motion": "B 91%"}, {"frequency_cm-1": 579, "symmetry": "B3u", "allowed_in": "infrared", "gruneisen_parameter": 1.22, "slope_cm-1_per_GPa": 2.6, "kinetic_energy_and_motion": "B 97%"}, {"frequency_cm-1": 605, "symmetry": "B1u", "allowed_in": "infrared", "gruneisen_parameter": 1.25, "slope_cm-1_per_GPa": 2.8, "kinetic_energy_and_motion": "B 99%"}, {"frequency_cm-1": 696, "symmetry": "B3u", "allowed_in": "infrared", "gruneisen_parameter": 1.47, "slope_cm-1_per_GPa": 3.7, "kinetic_energy_and_motion": "B 97%"}, {"frequency_cm-1": 696, "symmetry": "B1u", "allowed_in": "infrared", "gruneisen_parameter": 1.38, "slope_cm-1_per_GPa": 3.5, "kinetic_energy_and_motion": "B 99%"}, {"frequency_cm-1": 704, "symmetry": "B2g", "allowed_in": "Raman", "gruneisen_parameter": 1.42, "slope_cm-1_per_GPa": 3.6, "kinetic_energy_and_motion": "B 98%"}, {"frequency_cm-1": 710, "symmetry": "Ag", "allowed_in": "Raman", "gruneisen_parameter": 1.44, "slope_cm-1_per_GPa": 3.7, "kinetic_energy_and_motion": "B 97%"}, {"frequency_cm-1": 743, "symmetry": "B3g", "allowed_in": "Raman", "gruneisen_parameter": 1.52, "slope_cm-1_per_GPa": 4.1, "kinetic_energy_and_motion": "B 100%; stretches B–B"}, {"frequency_cm-1": 747, "symmetry": "B1g", "allowed_in": "Raman", "gruneisen_parameter": 1.5, "slope_cm-1_per_GPa": 4.1, "kinetic_energy_and_motion": "B 100%; stretches B–B"}, {"frequency_cm-1": 751, "symmetry": "B2u", "allowed_in": "infrared", "gruneisen_parameter": 1.51, "slope_cm-1_per_GPa": 4.1, "kinetic_energy_and_motion": "B 100%; stretches B–B"}, {"frequency_cm-1": 758, "symmetry": "Au", "allowed_in": "neither Raman nor infrared", "gruneisen_parameter": 1.47, "slope_cm-1_per_GPa": 4.0, "kinetic_energy_and_motion": "B 100%; stretches B–B"}], "bulk_modulus_GPa": 275, "percent_change_of_axes_for_1_percent_of_volume": {"a": 0.36, "b": 0.31, "c": 0.33}}, "ground_state": {"method": "r²SCAN", "program": "dft", "energy_above_hull_meV_per_atom": 18, "magnetic_order": "antiferromagnetic"}, "notes_on_the_results": {"notes": ["If it's really a metal, free electrons largely hide the infrared lines.", "A separate calculation of its harmonic spectrum, by frozen waves, found no imaginary mode at its own wavevectors.", "The remaining notes are on the crystal's structure and ground state.", "The crystal lies 18 meV per atom above another structure of this formula, one from our own calculations in space group Pnma too but with its atoms arranged differently."]}, "run_times": {"this_property": ["r²SCAN relaxation in a fixed cell, 6 runs (16 atoms, 528 k-points, spin-polarised): from 42 s (3 steps) to 56 s (4 steps) on 16 vCPUs (AMD EPYC), summing to 4.8 min.", "r²SCAN finite-difference Γ-point phonons with their ground state, 3 runs (16 atoms, 528 k-points, spin-polarised): 31 to 36 min each on 16 vCPUs (AMD EPYC), summing to 1.7 h.", "Together these used 28 vCPU-hours."]}}